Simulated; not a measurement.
{"material": "Bi₂Te₂Se on PtO₂", "family": "stacked monolayers of unlike semiconductors", "design": {"first": "PtO2", "second": "Bi2Te2Se"}, "what": "The band offsets of one monolayer on another. The barrier for an electron is the second sheet's conduction edge less the first's, and for a hole the first's valence edge less the second's. Where a sheet's two faces are of different elements, the one named last faces the other sheet. A polar sheet's free structure may be given either way up. No sheet's stability was tested. Structures are Cartesian, in Å.", "method": "The programs are VASP 6.6.1 (our patched build r9) and our DFT code, both without spin polarisation. Each free sheet is relaxed in r²SCAN+rVV10 in VASP, within its structure type, after a rough relaxation in PBEsol. Its band edges against the vacuum are from HSE06 in VASP, plus a shift by spin–orbit coupling. Its r²SCAN edges, which are given for comparison, are also VASP's, without the coupling. The free sheet of PtO₂ has VASP's harder PAW datasets O_h and Pt_sv_GW, in our patched build r10, with cutoffs of 1,100 eV for its relaxation and 800 eV for its bands. For PtO₂, the spin–orbit shift is from r²SCAN in VASP. For Bi₂Te₂Se, the spin–orbit shift is the difference between HSE06's bands with and without the coupling, in our DFT code. That sheet's bands are then interpolated onto a finer k-mesh, with the help of r²SCAN's bands with the coupling, also from our DFT code. A slightly strained common cell gives the spacing, the binding and the dipole that joining makes, which is added to the offsets. The cell is fitted to PtO₂ as relaxed with VASP's standard PAW datasets O and Pt, which VASP also uses for the stack. The stack is relaxed in r²SCAN+rVV10 in VASP, with no dipole correction, and then in our DFT code, with a dipole correction, to forces of 0.03 eV/Å. Its binding and dipole are from single points in r²SCAN+rVV10 in our DFT code, with a dipole correction and without spin–orbit coupling. The common cell stands for a twisted or incommensurate stack, on which the spacing and binding depend. The sheets' mixing of states and screening of each other are left out, as are excitons, and an alloy is one ordered cell. The check against measurements used only VASP, with spin–orbit shifts from r²SCAN, so the steps in our DFT code and the harder datasets are untested against measurement.", "check_against_measurements": {"summary": "No barrier for electrons was scored against a measurement in this family. Five between dichalcogenides of Mo, W or Pt were missed by 0.07 eV on average (Baranowski 2017, Li 2021, Catanzaro 2023, Zhao 2024, Zhang 2025). The one that was found for another sheet, from MoS₂ into BN, is converted from two measurements for holes that disagree (Xing 2020, Huberich 2026), and the calculation is 1.3 eV under their mean. The barrier for holes failed its check, mostly through doubtful measurements that it missed by up to 2.8 eV, as from WSe₂ into SnS₂ (Zribi 2019). It was 0.4 to 0.5 eV too small into BN from three dichalcogenides (Ulstrup 2019, Sushko 2020, Magorrian 2022), and 0.4 too large from MoSe₂ into PbI₂ (Xiao 2020). From WS₂ into GaS it is 0.97 eV, against 0.58 for stoichiometric GaS and 0.92 for a sulphur-poor film (Lu 2021). The least change below is a guess from those misses. No binding energy was checked.", "properties": {"barrier for electrons": {"bar": "unchecked", "least_change_taken_as_resolved": "0.6 eV"}}, "failed": {"barrier for holes": "an error in a change of 1.12 eV, against a bar of 0.35 and 1.07 for predicting no change, mostly through three doubtful measurements among nine"}}, "first": {"name": "PtO2", "formula": "PtO2", "structure_type": "octahedra, like CdI₂", "edges_against_the_facing_vacuum_eV": {"r2SCAN": {"valence": -7.298, "conduction": -5.162}, "HSE06": {"valence": -8.283, "conduction": -4.818}, "HSE06_with_spin_orbit_shift": {"valence": -8.257, "conduction": -4.794}}, "edges_in_this_cell's_zone": ["0.32 Å⁻¹ from Γ", "0.78 Å⁻¹ from Γ"], "gap_eV": 3.463, "least_direct_gap_eV": 3.886, "vacuum_rise_from_far_to_facing_side_eV": -0.0, "before_relaxing": {"symbols": ["O", "Pt", "O"], "cell": [[2.8886, 0.0, 0.0], [-1.4443, 2.501601, 0.0], [0.0, 0.0, 16.279529]], "positions": [[-0.0, 1.667734, 7.0], [0.0, 0.0, 8.139765], [1.4443, 0.833867, 9.279529]]}, "relaxed": {"symbols": ["O", "Pt", "O"], "cell": [[3.106927, 0.0, 0.0], [-1.553464, 2.690678, 0.0], [0.0, 0.0, 15.89357]], "positions": [[-0.0, 1.793785, 7.0], [-0.0, 0.0, 7.946785], [1.553464, 0.896893, 8.89357]]}}, "second": {"name": "Bi2Te2Se", "formula": "Bi2Te2Se", "structure_type": "five planes, like Bi₂Te₃", "edges_against_the_facing_vacuum_eV": {"r2SCAN": {"valence": -5.644, "conduction": -4.463}, "HSE06": {"valence": -5.813, "conduction": -4.451}, "HSE06_with_spin_orbit_shift": {"valence": -5.609, "conduction": -5.103}}, "edges_in_this_cell's_zone": ["0.14 Å⁻¹ from Γ", "Γ"], "gap_eV": 0.506, "least_direct_gap_eV": 0.747, "vacuum_rise_from_far_to_facing_side_eV": 0.0, "before_relaxing": {"symbols": ["Te", "Bi", "Se", "Bi", "Te"], "cell": [[4.5, 0.0, 0.0], [-2.25, 3.897114, 0.0], [0.0, 0.0, 19.19308]], "positions": [[0.0, 0.0, 7.0], [0.0, 2.598076, 8.5], [2.25, 1.299038, 9.59654], [0.0, 0.0, 10.69308], [0.0, 2.598076, 12.19308]]}, "relaxed": {"symbols": ["Te", "Bi", "Se", "Bi", "Te"], "cell": [[4.287766, 0.0, 0.0], [-2.143883, 3.713314, 0.0], [0.0, 0.0, 21.246226]], "positions": [[0.0, 0.0, 7.0], [0.0, 2.475543, 8.760946], [2.143883, 1.237771, 10.623113], [-0.0, 0.0, 12.48528], [0.0, 2.475543, 14.246226]]}}, "alignment": "type I, with both carriers lowest in Bi₂Te₂Se", "barriers_from_first_into_second_eV": {"electron": -0.617, "hole": -2.34}, "stack": {"principal_strains": [[0.008, 0.008], [-0.0046, -0.0046]], "spacing_A": 3.05, "rigid_binding_meV_per_A2": 15.97, "rise_of_second_sheet_by_the_dipole_eV": -0.308, "before_relaxing": {"symbols": ["O", "Pt", "O", "O", "Pt", "O", "O", "Pt", "O", "O", "Pt", "O", "O", "Pt", "O", "O", "Pt", "O", "O", "Pt", "O", "O", "Pt", "O", "O", "Pt", "O", "O", "Pt", "O", "O", "Pt", "O", "O", "Pt", "O", "O", "Pt", "O", "Te", "Bi", "Se", "Bi", "Te", "Te", "Bi", "Se", "Bi", "Te", "Te", "Bi", "Se", "Bi", "Te", "Te", "Bi", "Se", "Bi", "Te", "Te", "Bi", "Se", "Bi", "Te", "Te", "Bi", "Se", "Bi", "Te", "Te", "Bi", "Se", "Bi", "Te"], "cell": [[11.291919, 0.0, 0.0], [-5.64596, 9.779089, 0.0], [0.0, 0.0, 26.283577]], "positions": [[-1.302914, 7.773122, 7.0], [-2.605828, 9.026851, 7.948176], [-3.040132, 7.27163, 8.896351], [1.737218, 7.020884, 7.0], [0.434304, 8.274614, 7.948176], [0.0, 6.519392, 8.896351], [4.77735, 6.268647, 7.0], [3.474437, 7.522376, 7.948176], [3.040132, 5.767155, 8.896351], [7.817482, 5.516409, 7.0], [6.514569, 6.770138, 7.948176], [6.080264, 5.014917, 8.896351], [-0.434305, 4.764172, 7.0], [-1.737218, 6.017901, 7.948176], [-2.171523, 4.262679, 8.896351], [2.605827, 4.011934, 7.0], [1.302914, 5.265663, 7.948176], [0.868609, 3.510442, 8.896351], [5.645959, 3.259696, 7.0], [4.343046, 4.513426, 7.948176], [3.908741, 2.758204, 8.896351], [8.686091, 2.507459, 7.0], [7.383178, 3.761188, 7.948176], [6.948874, 2.005967, 8.896351], [0.434304, 1.755221, 7.0], [-0.868609, 3.00895, 7.948176], [9.989006, 1.253729, 8.896351], [3.474436, 1.002984, 7.0], [2.171523, 2.256713, 7.948176], [1.737219, 0.501491, 8.896351], [6.514568, 0.250746, 7.0], [5.211655, 1.504475, 7.948176], [-0.868609, 9.528343, 8.896351], [3.908741, 9.277597, 7.0], [8.251787, 0.752238, 7.948176], [2.171523, 8.776105, 8.896351], [-4.343046, 8.52536, 7.0], [0.0, 0.0, 7.948176], [5.211655, 8.023867, 8.896351], [8.375656, 2.964025, 19.283577], [6.762525, 1.101342, 17.522631], [5.95596, 3.429697, 15.660464], [8.375656, 2.964025, 13.798297], [6.762525, 1.101342, 12.037351], [5.149394, 5.758051, 19.283577], [3.536262, 3.895367, 17.522631], [2.729697, 6.223722, 15.660464], [5.149394, 5.758051, 13.798297], [3.536262, 3.895367, 12.037351], [4.342828, 1.567013, 19.283577], [-2.916263, 9.483418, 17.522631], [1.923131, 2.032684, 15.660464], [4.342828, 1.567013, 13.798297], [-2.916263, 9.483418, 12.037351], [1.923131, 8.552076, 19.283577], [0.31, 6.689392, 17.522631], [-0.496566, 9.017747, 15.660464], [1.923131, 8.552076, 13.798297], [0.31, 6.689392, 12.037351], [1.116566, 4.361038, 19.283577], [-0.496566, 2.498354, 17.522631], [-1.303131, 4.826709, 15.660464], [1.116566, 4.361038, 13.798297], [-0.496566, 2.498354, 12.037351], [0.31, 0.17, 19.283577], [4.342828, 8.086405, 17.522631], [9.182222, 0.635671, 15.660464], [0.31, 0.17, 13.798297], [4.342828, 8.086405, 12.037351], [-2.109697, 7.155063, 19.283577], [7.569091, 5.29238, 17.522631], [6.762525, 7.620735, 15.660464], [-2.109697, 7.155063, 13.798297], [7.569091, 5.29238, 12.037351]]}, "relaxed": {"symbols": ["O", "Pt", "O", "O", "Pt", "O", "O", "Pt", "O", "O", "Pt", "O", "O", "Pt", "O", "O", "Pt", "O", "O", "Pt", "O", "O", "Pt", "O", "O", "Pt", "O", "O", "Pt", "O", "O", "Pt", "O", "O", "Pt", "O", "O", "Pt", "O", "Te", "Bi", "Se", "Bi", "Te", "Te", "Bi", "Se", "Bi", "Te", "Te", "Bi", "Se", "Bi", "Te", "Te", "Bi", "Se", "Bi", "Te", "Te", "Bi", "Se", "Bi", "Te", "Te", "Bi", "Se", "Bi", "Te", "Te", "Bi", "Se", "Bi", "Te"], "cell": [[11.291919, 0.0, 0.0], [-5.64596, 9.779089, 0.0], [0.0, 0.0, 26.218573]], "positions": [[-1.251026, 7.797577, 7.026186], [-2.551866, 9.049079, 7.960502], [-2.985279, 7.29236, 8.890022], [1.792651, 7.045761, 7.02627], [0.488114, 8.298729, 7.955813], [0.051117, 6.539941, 8.876376], [4.83014, 6.291101, 7.028375], [3.527268, 7.544881, 7.960022], [3.092263, 5.790257, 8.891327], [7.870043, 5.539437, 7.023218], [6.569416, 6.792579, 7.9556], [6.130667, 5.036921, 8.887146], [-0.380867, 4.78387, 7.024959], [-1.685376, 6.039666, 7.952778], [-2.117745, 4.286225, 8.889851], [2.660316, 4.033799, 7.025603], [1.357683, 5.287463, 7.953788], [0.924674, 3.536074, 8.88952], [5.698699, 3.283394, 7.025151], [4.396339, 4.535971, 7.957899], [3.964733, 2.775529, 8.885334], [8.741234, 2.529865, 7.028086], [7.436869, 3.784895, 7.954758], [7.003166, 2.034337, 8.883849], [0.487128, 1.780768, 7.02586], [-0.814902, 3.032157, 7.960346], [10.041881, 1.271991, 8.888233], [3.527198, 1.02405, 7.02701], [2.22454, 2.279786, 7.955674], [1.785814, 0.527218, 8.885865], [6.570147, 0.272516, 7.026034], [5.26534, 1.526438, 7.954767], [-0.813648, 9.551171, 8.891265], [3.959396, 9.298826, 7.026734], [8.305549, 0.773955, 7.957953], [2.223316, 8.798315, 8.891793], [-4.286451, 8.547456, 7.025894], [0.053513, 0.023064, 7.952623], [5.271475, 8.047666, 8.884088], [8.313672, 2.942702, 19.205471], [6.700401, 1.079699, 17.44004], [5.895407, 3.404507, 15.559205], [8.318964, 2.93877, 13.683746], [6.701081, 1.045401, 11.939294], [5.089682, 5.732353, 19.204711], [3.479348, 3.867796, 17.441967], [2.682485, 6.190939, 15.584937], [5.089513, 5.734879, 13.690134], [3.467925, 3.878994, 11.931465], [4.287222, 1.537928, 19.211577], [-2.980018, 9.458693, 17.448353], [1.862428, 1.996777, 15.574017], [4.280657, 1.538163, 13.693399], [-2.968685, 9.441912, 11.9303], [1.860314, 8.529091, 19.204508], [0.250189, 6.661422, 17.445729], [-0.57307, 9.000585, 15.585013], [1.862924, 8.529283, 13.738884], [0.263811, 6.674068, 11.97308], [1.063789, 4.339098, 19.210575], [-0.554751, 2.471369, 17.446687], [-1.367196, 4.788935, 15.573697], [1.061145, 4.334565, 13.716434], [-0.54317, 2.487256, 11.925997], [0.245731, 0.145597, 19.220389], [4.286286, 8.065151, 17.445534], [9.13572, 0.625578, 15.576987], [0.249519, 0.146688, 13.691208], [4.250488, 8.067768, 11.941475], [-2.170902, 7.123185, 19.206773], [7.508172, 5.26558, 17.43581], [6.697859, 7.602988, 15.569623], [-2.171888, 7.129101, 13.71269], [7.519994, 5.275593, 11.921635]]}}, "run_times": ["HSE06 bands of a free sheet in our DFT code, on 12×12 k-points (5 atoms): 20 s on 16 vCPUs (Intel Xeon).", "HSE06 bands of a free sheet with spin–orbit coupling in our DFT code, on 12×12 k-points (5 atoms): 940 s on 16 vCPUs (Intel Xeon).", "r²SCAN bands of a free sheet with spin–orbit coupling in our DFT code, on 24×24 k-points (5 atoms): 44 s on 16 vCPUs (AMD EPYC).", "relaxation in r²SCAN+rVV10, in our DFT code (74 atoms): 226 s on 8 vCPUs (Intel Xeon).", "single point in r²SCAN+rVV10, in our DFT code, 3 runs (35 to 74 atoms): 55 to 111 s each on 8 vCPUs (Intel Xeon)."]}